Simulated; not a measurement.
{"formula": "CeMnSi2", "space_group": "Cmcm", "property": "magnetic moments under pressure", "method": {"name": "r²SCAN, from cells of slightly less and more volume with the shape and atoms relaxed, at 0 K", "program": "dft", "known_error": "In our tests of r²SCAN on three strongly magnetic metals, the net moment's fall with pressure was within 12% of the measured one in two of them, but three times too small in YFe₂, and in 29 crystals whose d ln m/d ln V was 1 or more, another meta-GGA found no magnetic order in half, and typically differed by a factor of two in the rest."}, "notes": ["The remaining notes are on the crystal's structure and ground state.", "r²SCAN leaves the 4f electron of trivalent Ce at the Fermi level, which can make an insulator a metal. A partly filled 4f shell has several states in r²SCAN, and a calculation can end in one that is up to 0.1 eV per atom above the lowest.", "r²SCAN can give a metal moments that are too large, or that the real one lacks, and can choose the wrong order."], "structure": {"cell": {"a": 4.15, "b": 17.548, "c": 4.099}, "sites": [["Ce", "4c", 0, 0.0989, 0.25], ["Mn", "4c", 0, 0.7503, 0.25], ["Si", "4c", 0, 0.329, 0.25], ["Si", "4c", 0, 0.4668, 0.25]], "relaxed_in": "r²SCAN", "starting_structure": "a measured one from the Crystallography Open Database"}, "values": {"log_moment_slope_with_log_volume": 0.95, "hydrostatic_bulk_modulus_GPa": 84.1}, "ground_state": {"method": "r²SCAN", "program": "dft", "energy_above_hull_meV_per_atom": 0, "magnetic_order": "antiferromagnetic"}, "notes_on_the_results": {"notes": ["With 2% less and more volume (steps of 0.02 in ln V), and the shape and atoms relaxed, in the same magnetic order, the pressure changes by +1.74 and −1.62 GPa, which is a bulk modulus of 84.1 GPa. Each 1% of volume changes a by 0.37%, b by 0.30% and c by 0.33%.", "The integral of the spin density's size, which is 1.24 μB per atom, changes by −1.99% when squeezed and by +1.82% when stretched, so d ln m/d ln V is 0.95."]}, "run_times": {"this_property": ["r²SCAN relaxation in a fixed cell, 6 runs (8 atoms, 576 k-points, spin-polarised): from 2.3 min (3 steps) to 3.8 min (5 steps) on 16 vCPUs (AMD EPYC), summing to 17 min."]}}